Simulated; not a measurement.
{"formula": "CdIn4P4Se", "space_group": "R3m", "property": "point defect", "of": {"defect": "O on P's site", "site": ["P", "3a", 0, 0, 0.0484]}, "method": {"name": "r²SCAN+rVV10 supercell at one k-point, searched from several starting structures in PBEsol, corrected for its size, and set against HSE06's band edges", "program": "VASP 6.6.1, with our DFT code for the band edges and the permittivity, and pydefect 0.10.1 for the correction"}, "notes": ["Charges from +1 to −1 were calculated, in a supercell of 70 atoms whose images lie 11.1 Å apart. There, at one mean-value k-point, away from Γ, VASP relaxed 13 defect structures with PBEsol, and then, with r²SCAN+rVV10, the best at each charge that the defect held. A relaxation stops, often at its first step in the second functional, once it is predicted to gain under 4 meV more in the first or 8 meV in the second, and that gain is counted. One that runs out of steps may have up to 50 meV left. The size correction (after Kumagai and Oba) uses a static permittivity of 12.1 to 12.2 by axis. Of three sites it is on the one that is lowest at a charge of +1, by 0.19 and 0.27 eV in PBEsol. Its other charges were started only there, and on another site its levels may differ. Of the four sites that P has, only three were calculated.", "O₂ is taken as no richer than at 1000 K and 1 bar, and all else is at 0 K.", "Only the nearest neighbours are listed, so longer bonds may be left out."], "caution": "The crystal's structure or ground state is in some doubt; see the notes after the results.", "structure": {"cell": {"a": 4.178, "c": 51.618}, "sites": [["Cd", "3a", 0, 0, 0], ["In", "3a", 0, 0, 0.1957], ["In", "3a", 0, 0, 0.3977], ["In", "3a", 0, 0, 0.5945], ["In", "3a", 0, 0, 0.7967], ["P", "3a", 0, 0, 0.0484], ["P", "3a", 0, 0, 0.2455], ["P", "3a", 0, 0, 0.4475], ["P", "3a", 0, 0, 0.8464], ["Se", "3a", 0, 0, 0.645]], "relaxed_in": "r²SCAN+rVV10", "starting_structure": "a calculated one, made by putting other elements into a structure from the Materials Project or the Crystallography Open Database and relaxing it with the learned potential PET-OMat"}, "values": {"host_band_gap_eV": 1.25, "stable_charges": [1, 0], "transition_levels": [{"charges": "+1/0", "above_valence_band_eV": 1.16, "below_conduction_band_eV": 0.09}], "formation_energy_with_fermi_level_at_valence_band_top_eV": {"+1": 0.68, "0": 1.84, "-1": 3.28}, "formation_energy_with_fermi_level_in_mid_gap_eV": 1.31, "growth_for_these_energies": {"favours_the_defect": "most", "chemical_potentials_from_elements_at_0_K_eV": {"O": -3.3, "P": -0.7}, "in_equilibrium_with": ["the phases into which the crystal would decompose, in its place", "elemental In", "solid InP from the Materials Project", "solid In₂O(PO₄) from the Materials Project"]}, "unpaired_electrons": {"+1": 0, "0": 1}}, "ground_state": {"method": "r²SCAN+rVV10", "program": "our DFT code", "energy_above_hull_meV_per_atom": 11, "magnetic_order": "none"}, "notes_on_the_results": {"notes": ["Aligned by the mean electrostatic potential, HSE06's valence-band top lies 0.22 eV below r²SCAN+rVV10's, and its conduction-band bottom 0.13 eV above r²SCAN+rVV10's, whose gap is 0.90 eV with the supercell's settings. Unless it is said below, a deep level stays put while those edges move, so its depth changes by that edge's shift.", "No negative state was found to be stable in the gap (though the crossing (0/−1) lies only 0.20 eV inside the conduction band).", "At a charge of +1, it has 3 In at 2.32 Å and 1 Cd at 2.33 Å, where P had 1 Cd at 2.50 Å and 3 In at 2.55 Å. At a charge of 0, with one unpaired electron and 42% of the atoms' spin on one Cd, three In and one P, it has 3 In at 2.28 Å and 1 Cd at 2.31 Å, where P had 1 Cd at 2.50 Å and 3 In at 2.55 Å.", "These energies put the crystal 11 meV per atom above its competing phases of other formulas, which is within the functional's error, so it is taken as level with them, which narrows the chemical potentials' range or fixes them.", "At a charge of −1 the extra electrons spread widely from each of the search's usual starting structures that settled in PBEsol, whose conduction band lies too low. So four distorted starting structures were relaxed again at a k-point where that band lies 0.33 eV higher. The lowest structure that kept those electrons localised was relaxed in r²SCAN+rVV10 at the usual k-point, and kept them there too.", "The remaining notes are on the crystal's structure and ground state.", "At its size, the gap in r²SCAN+rVV10 is typically 20 to 40% too narrow, by our tests, and can be under half the real one."], "on_the_method": {"known_error": "Twenty donors' levels were 0.15 eV from measured ones on average, but the seven deeper than 0.1 eV were 0.4 off and the worst 1.4; formation energies were 0.5 eV off for Schottky and Frenkel pairs, nearly all in halides, and a like calculation of neutral oxygen vacancies was 0.8 eV off."}}, "run_times": {"this_property": ["Our DFT code, r²SCAN single point, 2 runs (10 atoms): 10 s (49 k-points) and 15 s (196 k-points) on 4 vCPUs.", "Our DFT code, r²SCAN single point with band energies, 2 runs (10 atoms, 121 k-points): 14 s (bands at 3 k-points) and 24 s (bands at 72 k-points) on 4 vCPUs (AMD EPYC).", "Our DFT code, HSE06 single point with band energies (10 atoms, 100 k-points, bands at 1 k-point): 2.1 min on 16 vCPUs (AMD EPYC).", "Our DFT code, r²SCAN single point with band energies (10 atoms, 100 k-points, bands at 4 k-points): 13 s on 4 vCPUs (AMD EPYC).", "Our DFT code, r²SCAN DFPT Γ-point phonons, permittivity and Born charges with their ground state (10 atoms, 121 k-points, 484-point k-mesh for the density and further k-points of its own for the field's response): 2.1 min on 16 vCPUs (AMD EPYC).", "pydefect, finite-size charge corrections, 16 runs: 2 to 4 s each on 4 vCPUs (AMD EPYC), summing to 50 s.", "Its runs, timed or not, include those on the perfect crystal, and any on an element, but not those behind its hull of competing phases."]}}